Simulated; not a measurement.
{"material": "YCu₅ on diamond(001)", "family": "contacts to diamond", "design": {"semiconductor": "diamond", "face": "(001)", "contact": "YCu5", "termination": null}, "name": "YCu₅ on diamond(001)", "semiconductor": "diamond", "semiconductor_face": "(001)", "contact": "YCu5", "contact_structure": "relaxed from COD 2106139", "contact_space_group": "P6/mmm", "spin": "none, so any magnetic order is left out", "terminating_element": null, "segregated_element": null, "method": "Periodic cells of alternating semiconductor and contact, each with two interfaces and its own orientation of the contact, which takes the strain. The learned potential PET-MAD chose each cell's endings and arrangement. Our DFT code then relaxed all but the semiconductor's middle in r²SCAN (PAW, 480 eV). A barrier joins r²SCAN's Fermi level to the bulk's HSE06 band edges through the electrostatic potential in that middle, with spin–orbit coupling in the valence edge. It and the interface energy are means of the cell's two interfaces. The interface energy is against the bulk semiconductor and the strained contact, whose strain energy is the learned potential's, at the chemical potentials given, which are in the middle of any range that is left free, and against the pure element for any added atoms. That with no reservoir has each cell at the potentials that favour it least, of those that the two crystals allow. A relaxation has settled once its forces are under 0.12 eV/Å and the next step promises under 0.03 eV, or once they are under 0.35 eV/Å and two steps have gained under 0.03 eV.", "check_against_measurements": {"summary": "This method failed its comparison with measurements on such contacts. Against published hole barriers of 38 contacts on bare or terminated diamond, it was 0.62 eV off (root mean square), and 0.31 eV too high on average. The difference between two contacts or terminations was 0.66 eV off, which ties with the 0.67 eV of predicting none. Compounds and interface energies are unchecked. That comparison came before terminated faces were made to keep their order, and a rerun of most of those cases was no better. The calculated gap is 5.30 eV, against a measured 5.47 (as quoted by Baumann and Nemanich, Journal of Applied Physics 83, 2072, 1998). So these values are this method's, and aren't known to be a real contact's.", "properties": {}}, "notes": ["with one cell, the barrier is that of the arrangement found, and another search could give a different one", "every interface is clean and at 0 K; the search lets the outer 3 to 4 Å of each crystal mix, which for a reactive metal can take up most or all of the contact, as that may be only 11 Å thick", "the search is short and can miss the lowest arrangement, and the barriers have no image lowering or band bending", "the k-mesh is shifted to leave out the zone's centre, so states at a band's very edge aren't sampled; a negative barrier means that the Fermi level lies in the band, and its size is rough", "VASP supplied the band edges' small steps from the k-mesh to the true extrema, and the spin–orbit shift"], "electron_barrier_eV": 4.34, "hole_barrier_eV": 0.96, "hse06_band_gap_eV": 5.3, "interface_energy_J_per_m2": 3.38, "interface_energy_with_no_reservoir_J_per_m2": 3.61, "values_are": "means over the cells", "cells_without_a_result": 0, "barrier_standard_error_eV": 0.14, "barrier_standard_error_is": "from the 0.14 eV by which such a contact's cells usually scatter", "chemical_potentials_against_the_elements_eV": {"C": 0.0, "Y": -0.6, "Cu": -0.12}, "cells": [{"contact_face": "(10-10)", "contact_strains_percent": [0.8, -6.5], "area_angstrom2": 38.0, "formula": "C120Cu31Y8", "electron_barrier_eV": 4.34, "hole_barrier_eV": 0.96, "interface_energy_J_per_m2": 3.38, "k_mesh": [6, 4, 1], "largest_force_eV_per_angstrom": 0.196, "relaxation_settled": true, "thickest_mixed_layer_angstrom": 0.0, "contact_atoms": 39, "contact_atoms_over_3.6_angstrom_from_the_semiconductors": 28, "structure_from_the_learned_potential": {"lattice_angstrom": [[5.035, 0.0, 0.0], [0.0, 7.553, 0.0], [1.269, -2.05, 33.567]], "species": ["Cu", "Cu", "Cu", "Cu", "Cu", "Cu", "Cu", "Cu", "Cu", "Y", "Y", "C", "C", "C", "C", "C", "C", "C", "C", "C", "C", "C", "C", "C", "C", "C", "C", "C", "C", "C", "C", "C", "C", "C", "C", "C", "C", "C", "C", "C", "C", "C", "C", "C", "C", "C", "C", "C", "C", "C", "C", "C", "C", "C", "C", "C", "C", "C", "C", "C", "C", "C", "C", "C", "C", "C", "C", "C", "C", "C", "C", "C", "C", "C", "C", "C", "C", "C", "C", "C", "C", "C", "C", "C", "C", "C", "C", "C", "C", "C", "C", "C", "C", "C", "C", "C", "C", "C", "C", "C", "C", "C", "C", "C", "C", "C", "C", "C", "C", "C", "C", "C", "C", "C", "C", "C", "C", "C", "C", "C", "C", "C", "C", "C", "C", "C", "C", "C", "C", "C", "C", "Y", "Y", "Cu", "Cu", "Cu", "Cu", "Cu", "Cu", "Cu", "Cu", "Cu", "Cu", "Y", "Y", "Cu", "Cu", "Cu", "Cu", "Cu", "Cu", "Cu", "Cu", "Cu", "Cu", "Y", "Y", "Cu", "Cu"], "cartesian_positions_angstrom": [[3.774, 4.004, -11.733], [3.776, 0.218, -11.621], [2.494, 2.18, -10.959], [0.016, 2.181, -10.956], [2.507, 5.824, -10.91], [0.006, 5.822, -10.906], [1.257, 0.208, -10.267], [1.254, 2.355, -8.922], [1.256, 5.593, -8.858], [3.778, 0.485, -8.654], [3.772, 4.02, -8.649], [0.392, 2.518, -7.103], [2.102, 2.516, -7.096], [0.446, 5.067, -7.064], [2.061, 5.065, -7.06], [0.476, 7.55, -7.039], [2.054, 7.547, -7.043], [2.409, 3.784, -6.265], [0.085, 3.785, -6.272], [0.099, 1.264, -6.252], [2.422, 1.267, -6.248], [0.099, 6.306, -6.229], [2.419, 6.305, -6.227], [3.775, 6.306, -5.424], [3.766, 3.79, -5.434], [3.778, 1.266, -5.428], [1.248, 3.779, -5.259], [1.258, 1.274, -5.25], [1.259, 6.298, -5.231], [3.773, 2.53, -4.5], [3.774, 5.047, -4.502], [3.78, 7.563, -4.499], [1.262, 2.523, -4.411], [1.261, 5.042, -4.404], [1.26, 0.007, -4.399], [2.518, 0.0, -3.561], [2.518, 2.518, -3.561], [2.518, 5.036, -3.561], [0.0, 0.0, -3.561], [0.0, 2.518, -3.561], [0.0, 5.036, -3.561], [2.518, 1.259, -2.67], [2.518, 3.777, -2.67], [2.518, 6.294, -2.67], [0.0, 1.259, -2.67], [0.0, 3.777, -2.67], [5.036, 6.294, -2.67], [3.777, 6.294, -1.78], [3.777, 1.259, -1.78], [3.777, 3.777, -1.78], [1.259, 6.294, -1.78], [1.259, 1.259, -1.78], [1.259, 3.777, -1.78], [3.777, 7.553, -0.89], [3.777, 2.518, -0.89], [3.777, 5.036, -0.89], [1.259, 7.553, -0.89], [1.259, 2.518, -0.89], [1.259, 5.036, -0.89], [0.0, 5.036, 0.0], [0.0, 0.0, 0.0], [0.0, 2.518, 0.0], [2.518, 5.036, 0.0], [2.518, 0.0, 0.0], [2.518, 2.518, 0.0], [0.0, 6.294, 0.89], [0.0, 1.259, 0.89], [0.0, 3.777, 0.89], [2.518, 6.294, 0.89], [2.518, 1.259, 0.89], [2.518, 3.777, 0.89], [1.259, 3.777, 1.78], [1.259, 6.294, 1.78], [1.259, 1.259, 1.78], [3.777, 3.777, 1.78], [3.777, 6.294, 1.78], [3.777, 1.259, 1.78], [1.259, 5.036, 2.67], [1.259, 7.553, 2.67], [1.259, 2.518, 2.67], [3.777, 5.036, 2.67], [3.777, 7.553, 2.67], [3.777, 2.518, 2.67], [2.518, 2.518, 3.561], [2.518, 5.036, 3.561], [2.518, 0.0, 3.561], [5.036, 2.518, 3.561], [5.036, 5.036, 3.561], [5.036, 0.0, 3.561], [2.515, 6.296, 4.445], [2.517, 1.256, 4.443], [2.514, 3.776, 4.442], [-0.003, 6.296, 4.453], [0.0, 3.777, 4.451], [-0.003, 1.258, 4.452], [3.759, 6.301, 5.338], [3.761, 3.782, 5.334], [3.76, 1.27, 5.337], [1.27, 1.266, 5.334], [1.27, 6.296, 5.336], [1.273, 3.772, 5.339], [3.765, 5.044, 6.225], [3.759, 2.523, 6.22], [1.27, 0.005, 6.222], [1.271, 5.037, 6.224], [3.755, 7.562, 6.228], [1.275, 2.514, 6.233], [5.038, 5.052, 7.062], [5.033, 2.508, 7.06], [-0.004, 0.007, 7.064], [2.52, 2.519, 7.176], [2.506, 0.0, 7.177], [2.518, 5.049, 7.169], [0.001, 3.779, 7.877], [5.032, 6.315, 7.926], [-0.01, 1.255, 7.925], [2.519, 3.785, 8.087], [2.514, 6.3, 8.108], [2.514, 1.262, 8.103], [3.88, 3.783, 8.878], [1.155, 3.779, 8.88], [1.16, 6.301, 8.938], [3.862, 1.27, 8.94], [3.867, 6.3, 8.938], [1.155, 1.259, 8.936], [0.799, 5.01, 9.719], [4.234, 2.556, 9.716], [4.232, 5.01, 9.72], [0.794, 2.551, 9.714], [0.852, 0.004, 9.78], [4.174, 0.008, 9.775], [2.517, 5.832, 11.322], [2.515, 1.823, 11.329], [-0.003, 3.866, 11.442], [-0.002, 0.044, 11.598], [0.002, 1.98, 13.068], [0.001, 5.702, 13.094], [3.747, 3.838, 13.662], [1.293, 3.838, 13.662], [3.776, 0.067, 13.707], [1.262, 0.065, 13.709], [2.522, 5.731, 14.422], [2.52, 1.948, 14.426], [0.007, 5.732, 15.966], [0.006, 1.95, 15.963], [2.521, 3.841, 15.923], [2.522, 0.064, 15.937], [2.525, 5.726, 17.435], [2.525, 1.953, 17.44], [1.269, 3.838, 18.179], [1.269, 0.066, 18.181], [3.782, 3.838, 18.18], [3.782, 0.065, 18.181], [0.009, 5.726, 18.91], [0.008, 1.952, 18.93], [2.528, 5.735, 20.414], [2.527, 1.96, 20.433], [0.009, 3.862, 20.42], [0.008, 0.04, 20.41]]}, "structure_relaxed_in_r2scan": {"lattice_angstrom": [[5.035, 0.0, 0.0], [0.0, 7.553, 0.0], [1.262, -2.008, 33.62]], "species": ["Cu", "Cu", "Cu", "Cu", "Cu", "Cu", "Cu", "Cu", "Cu", "Y", "Y", "C", "C", "C", "C", "C", "C", "C", "C", "C", "C", "C", "C", "C", "C", "C", "C", "C", "C", "C", "C", "C", "C", "C", "C", "C", "C", "C", "C", "C", "C", "C", "C", "C", "C", "C", "C", "C", "C", "C", "C", "C", "C", "C", "C", "C", "C", "C", "C", "C", "C", "C", "C", "C", "C", "C", "C", "C", "C", "C", "C", "C", "C", "C", "C", "C", "C", "C", "C", "C", "C", "C", "C", "C", "C", "C", "C", "C", "C", "C", "C", "C", "C", "C", "C", "C", "C", "C", "C", "C", "C", "C", "C", "C", "C", "C", "C", "C", "C", "C", "C", "C", "C", "C", "C", "C", "C", "C", "C", "C", "C", "C", "C", "C", "C", "C", "C", "C", "C", "C", "C", "Y", "Y", "Cu", "Cu", "Cu", "Cu", "Cu", "Cu", "Cu", "Cu", "Cu", "Cu", "Y", "Y", "Cu", "Cu", "Cu", "Cu", "Cu", "Cu", "Cu", "Cu", "Cu", "Cu", "Y", "Y", "Cu", "Cu"], "cartesian_positions_angstrom": [[3.779, 3.965, -11.769], [3.78, 0.179, -11.586], [2.5, 2.158, -10.952], [0.023, 2.158, -10.951], [2.512, 5.769, -10.903], [0.011, 5.768, -10.903], [1.261, 0.17, -10.236], [1.262, 2.363, -8.926], [1.262, 5.518, -8.879], [3.779, 0.491, -8.605], [3.78, 3.999, -8.623], [0.424, 2.5, -7.082], [2.1, 2.501, -7.082], [0.448, 5.056, -7.061], [2.078, 5.056, -7.061], [0.464, 7.537, -7.056], [2.059, 7.538, -7.057], [2.433, 3.772, -6.268], [0.093, 3.771, -6.266], [0.094, 1.251, -6.247], [2.429, 1.252, -6.246], [0.092, 6.293, -6.24], [2.431, 6.296, -6.24], [3.78, 6.293, -5.428], [3.778, 3.776, -5.432], [3.779, 1.259, -5.426], [1.264, 3.773, -5.267], [1.261, 1.26, -5.253], [1.262, 6.289, -5.246], [3.778, 2.516, -4.502], [3.776, 5.035, -4.501], [3.775, 7.552, -4.501], [1.258, 2.518, -4.411], [1.259, 5.032, -4.408], [1.259, -0.003, -4.406], [2.518, 0.0, -3.561], [2.518, 2.518, -3.561], [2.518, 5.036, -3.561], [0.0, 0.0, -3.561], [0.0, 2.518, -3.561], [0.0, 5.036, -3.561], [2.518, 1.259, -2.67], [2.518, 3.777, -2.67], [2.518, 6.294, -2.67], [0.0, 1.259, -2.67], [0.0, 3.777, -2.67], [5.036, 6.294, -2.67], [3.777, 6.294, -1.78], [3.777, 1.259, -1.78], [3.777, 3.777, -1.78], [1.259, 6.294, -1.78], [1.259, 1.259, -1.78], [1.259, 3.777, -1.78], [3.777, 7.553, -0.89], [3.777, 2.518, -0.89], [3.777, 5.036, -0.89], [1.259, 7.553, -0.89], [1.259, 2.518, -0.89], [1.259, 5.036, -0.89], [0.0, 5.036, 0.0], [0.0, 0.0, 0.0], [0.0, 2.518, 0.0], [2.518, 5.036, 0.0], [2.518, 0.0, 0.0], [2.518, 2.518, 0.0], [0.0, 6.294, 0.89], [0.0, 1.259, 0.89], [0.0, 3.777, 0.89], [2.518, 6.294, 0.89], [2.518, 1.259, 0.89], [2.518, 3.777, 0.89], [1.259, 3.777, 1.78], [1.259, 6.294, 1.78], [1.259, 1.259, 1.78], [3.777, 3.777, 1.78], [3.777, 6.294, 1.78], [3.777, 1.259, 1.78], [1.259, 5.036, 2.67], [1.259, 7.553, 2.67], [1.259, 2.518, 2.67], [3.777, 5.036, 2.67], [3.777, 7.553, 2.67], [3.777, 2.518, 2.67], [2.518, 2.518, 3.561], [2.518, 5.036, 3.561], [2.518, 0.0, 3.561], [5.036, 2.518, 3.561], [5.036, 5.036, 3.561], [5.036, 0.0, 3.561], [2.518, 6.296, 4.448], [2.518, 1.257, 4.448], [2.518, 3.777, 4.448], [-0.0, 6.296, 4.456], [0.001, 3.777, 4.457], [-0.0, 1.257, 4.456], [3.763, 6.296, 5.343], [3.763, 3.778, 5.342], [3.764, 1.255, 5.344], [1.272, 1.258, 5.343], [1.272, 6.295, 5.343], [1.274, 3.775, 5.344], [3.761, 5.041, 6.23], [3.762, 2.514, 6.227], [1.278, -0.0, 6.236], [1.275, 5.038, 6.229], [3.759, 7.551, 6.238], [1.276, 2.513, 6.231], [5.036, 5.039, 7.066], [5.036, 2.512, 7.064], [0.001, -0.001, 7.078], [2.52, 2.518, 7.174], [2.518, -0.002, 7.188], [2.518, 5.035, 7.175], [-0.0, 3.775, 7.895], [5.036, 6.294, 7.931], [0.004, 1.257, 7.929], [2.517, 3.776, 8.093], [2.518, 6.289, 8.108], [2.518, 1.263, 8.104], [3.869, 3.772, 8.886], [1.166, 3.774, 8.886], [1.168, 6.29, 8.932], [3.868, 1.26, 8.925], [3.868, 6.291, 8.932], [1.171, 1.261, 8.929], [0.814, 4.999, 9.727], [4.225, 2.546, 9.727], [4.22, 4.998, 9.726], [0.811, 2.548, 9.727], [0.844, 0.002, 9.751], [4.188, 0.003, 9.753], [2.518, 5.855, 11.279], [2.519, 1.796, 11.288], [0.002, 3.877, 11.457], [0.001, 0.041, 11.587], [0.003, 1.982, 13.039], [0.001, 5.7, 13.081], [3.743, 3.835, 13.642], [1.296, 3.836, 13.642], [3.779, 0.069, 13.702], [1.26, 0.068, 13.702], [2.521, 5.729, 14.434], [2.52, 1.951, 14.449], [0.004, 5.73, 15.948], [0.004, 1.963, 15.939], [2.521, 3.851, 15.933], [2.521, 0.057, 15.946], [2.522, 5.727, 17.448], [2.522, 1.953, 17.418], [1.265, 3.831, 18.207], [1.266, 0.074, 18.207], [3.779, 3.831, 18.207], [3.779, 0.074, 18.207], [0.005, 5.727, 18.943], [0.004, 1.953, 19.007], [2.523, 5.744, 20.492], [2.523, 1.979, 20.494], [0.005, 3.89, 20.466], [0.005, 0.017, 20.458]]}}], "notes_on_the_results": {"notes": ["the search could add or remove atoms at the chemical potentials given, as if from a reservoir, and the interface energy includes what that gained; had the two crystals been their only source, with pure elements left over, the same cells would give 3.61 J/m², or less if those elements reacted in turn"]}, "run_times": ["structure search with the learned potential PET-MAD (159 atoms): 1,205 s on 16 vCPUs (AMD EPYC).", "r²SCAN relaxation in our DFT code (159 atoms): 435 s on 16 vCPUs (AMD EPYC).", "r²SCAN single point in our DFT code (159 atoms): 630 s on 16 vCPUs (AMD EPYC)."]}